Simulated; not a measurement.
{"formula": "KBiZn2Cl8", "space_group": "R-3", "property": "effective masses", "method": {"name": "r²SCAN+rVV10 without spin–orbit coupling or phonons, as the bare bands' conductivity masses, averaged over each edge's carriers at 300 K", "program": "The DFT code and BoltzTraP2 26.3.1"}, "notes": ["A carrier's mass is the harmonic mean over directions.", "The distance to the next band is the least at one k-point, among the states within 0.1 eV of the edge.", "Spin–orbit coupling on its heavy atoms can change the masses markedly.", "Values are capped at 50 mₑ. A heavier mass is only rough, and the interpolation's noise can make it far too light.", "Coordinates of k are in the reciprocal axes of the conventional cell.", "The remaining notes are on the crystal's structure and ground state.", "Without spin–orbit coupling, the gap in r²SCAN+rVV10 of a compound of Pb, Bi or Po can be far wider than the real one, as it is in PbTe and Bi₂Te₃.", "With spin–orbit coupling a gap in r²SCAN+rVV10 is usually too narrow, so it needn't be nearer the real one than the gap without."], "caution": "Some of these results are doubtful; see the notes after them.", "values": {"electron_mass_mₑ": 1.1, "electron_masses_by_direction_mₑ": {"in the ab plane": 0.81, "along c": 3.7}, "electron_density_of_states_mass_mₑ": 1.2, "effective_density_of_conduction_states_at_300_K_per_cm3": 3.5e+19, "conduction_bottom_at": "zone-boundary point k = (0, 0, 1.5)", "distance_to_the_next_conduction_band_eV": 0.25, "hole_mass_mₑ": 6.7, "hole_masses_by_direction_mₑ": {"in the ab plane": 4.5, "along c": "over 50"}, "hole_density_of_states_mass_mₑ": 10, "effective_density_of_valence_states_at_300_K_per_cm3": 8.1e+20, "valence_top_at": "near k = (0.66, −0.33, 0.51)", "distance_to_the_next_valence_band_eV": 0.16}, "structure": {"cell": {"a": 6.341, "c": 27.224}, "sites": [["K", "3a", 0, 0, 0], ["Bi", "3b", 0, 0, 0.5], ["Zn", "6c", 0, 0, 0.2548], ["Cl", "6c", 0, 0, 0.3349], ["Cl", "18f", 0.0091, 0.3177, 0.8911]], "relaxed_in": "r²SCAN+rVV10", "starting_structure": "a calculated one from the Alexandria database"}, "ground_state": {"method": "r²SCAN+rVV10", "program": "dft", "energy_above_hull_meV_per_atom": 44, "magnetic_order": "none"}, "notes_on_the_results": {"notes": ["Holes, whose edge lies at a point near k = (0.66, −0.33, 0.51): 4.55 mₑ in the ab plane and 130 along c, with a harmonic mean of 6.71. Their density-of-states mass, with all bands and valleys, is 10.2 mₑ. At the edge's own wavevector, the next band lies 0.44 eV lower. Among the states within 0.1 eV of the edge, that vertical distance falls to about 0.16 eV."], "on_the_method": {"known_error": "We have no test on bands as narrow as its holes', whose masses depend strongly on the functional, and whose real carriers often hop as small polarons."}}, "run_times": {"this_property": ["r²SCAN+rVV10 single point with band energies, 5 runs (12 atoms, 32 k-points): from 7 s (bands at 35 k-points) to 28 s (bands at 320 k-points) on 16 vCPUs, summing to 94 s.", "r²SCAN+rVV10 single point with band energies (12 atoms, 32 k-points, bands at 1 k-point): 10 s on 4 vCPUs (Intel Xeon).", "BoltzTraP2, band interpolation and Boltzmann transport (12 atoms, 6 bands, 527 irreducible k-points): 6 s on 4 vCPUs (AMD EPYC).", "Together these used 26 vCPU-minutes."]}}